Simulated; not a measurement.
{"formula": "Ba2Ga2Ge2As", "space_group": "C2/m", "property": "orbital make-up of the electronic states", "method": {"name": "r²SCAN, with Löwdin's projections of the states", "program": "our DFT code", "known_error": "In our tests on 61 crystals, our DFT code and VASP agreed within 0.05 eV on a centre and 1 point on a share nine times in ten, but another choice of orbitals often changes a share by 10 to 60% of itself, and typically moves a centre by 0.1 eV, or by 0.3 for an early metal's d and 0.7 for a metal's p."}, "notes": ["Our DFT code projects the states on free atoms' orbitals, made orthogonal by Löwdin's method, and our own script averages over energy, so counts and shares are approximate.", "A shell's centre is the mean energy of the middle 80% of its filled states, over all its element's atoms, and its marks are the means around their 10% and 90% points. Its count includes its share of the bonds, so a formally empty shell has one too.", "Energies are from the Fermi level, and states are counted down to −17 eV. A shell may have gaps between its marks, so its centre is a mean and needn't be a level. Weight in a distant band can pull a mark far out, and the centre too.", "Densities of states are of both spins, and are converged to about 5%, except beside narrow peaks and in dips. Those at the Fermi level are averaged over about 0.1 eV, so beside a steep edge they take in its tail.", "The rest of the states lies in shells that aren't named, such as most elements' outer s, or in no orbital, as between the atoms. Most metals' empty p shells aren't projected on, so their neighbours' counts and shares take in part of that weight.", "The empty d shell of Ba is projected on for the shares, and not for the counts.", "The d shell of Ba is wide enough to take in part of the neighbours' states, so its weight at the Fermi level can be too high.", "These states are calculated without spin–orbit coupling, which would split Ba 5p."], "values": {"filled_shells": {"Ba 5p": {"electrons_per_atom": 5.9, "centre_eV": -14.12, "lower_mark_eV": -14.4, "upper_mark_eV": -13.4}, "Ga 4s": {"electrons_per_atom": 1.3, "centre_eV": -6.41, "lower_mark_eV": -10.7, "upper_mark_eV": -1.7}, "Ga 4p": {"electrons_per_atom": 2.1, "centre_eV": null, "lower_mark_eV": null, "upper_mark_eV": -1.0}, "Ge 4s": {"electrons_per_atom": 1.4, "centre_eV": -8.83, "lower_mark_eV": -11.0, "upper_mark_eV": -4.0}, "Ge 4p": {"electrons_per_atom": 3.0, "centre_eV": -3.27, "lower_mark_eV": null, "upper_mark_eV": -1.0}, "As 4s": {"electrons_per_atom": 1.7, "centre_eV": -10.32, "lower_mark_eV": -11.6, "upper_mark_eV": -7.1}, "As 4p": {"electrons_per_atom": 4.4, "centre_eV": -2.1, "lower_mark_eV": -4.8, "upper_mark_eV": -1.1}}, "states_at_the_fermi_level_per_eV_per_atom": 0.34, "mean_states_per_eV_per_atom_in_ranges_from_the_fermi_level": {"−1.5 to 0 eV": 0.37, "−0.3 to 0 eV": 0.28, "0 to 0.3 eV": 0.35, "0 to 1.5 eV": 0.4}, "shares_at_the_fermi_level_percent": {"Ba 5d": 25, "Ge 4p": 25, "Ga 4p": 23, "Ga 4s": 11, "Ge 4s": 4, "As 4p": 4, "As 4s": 3, "the rest": 5}, "states_at_the_fermi_level_per_eV_per_atom_of_its_element": {"Ba 5d": 0.3, "Ga 4s": 0.13, "Ga 4p": 0.27, "Ge 4s": 0.049, "Ge 4p": 0.29, "As 4s": 0.071, "As 4p": 0.087}}, "structure": {"cell": {"a": 10.551, "b": 4.717, "c": 9.331, "beta": 125.01}, "sites": [["Ba", "4i", 0.4353, 0, 0.1988], ["Ga", "4i", 0.2198, 0, 0.3482], ["Ge", "4i", 0.1408, 0, 0.5615], ["As", "2a", 0, 0, 0]], "relaxed_in": "r²SCAN", "starting_structure": "a calculated one from the Alexandria database"}, "ground_state": {"method": "r²SCAN", "program": "our DFT code", "energy_above_hull_meV_per_atom": 109, "magnetic_order": "none"}, "notes_on_the_results": {"notes": ["Part of Ga 4p lies far down, among the s bands, which pull its lower mark down to −11.1 eV, and can pull its centre too, which comes out at −4.19 eV, so neither is given as a value.", "Part of Ge 4p lies far down, among the s bands, which pull its lower mark down to −7.8 eV, so that isn't given as a value.", "Within 1.5 eV of the Fermi level the density of states, per eV and atom and averaged over about 0.1 eV, is highest (0.77) at −1.35 eV. Within 1.5 eV of the Fermi level it is lowest (0.13) at −0.60 eV."]}, "run_times": {"this_property": ["Our DFT code, r²SCAN single point with density of states, 2 runs (7 atoms, 9×9×9 k-mesh, 16×16×16 k-mesh for the density of states): 46 to 54 s each on 16 vCPUs (AMD EPYC).", "Of these, the runs added for the analysis of the shells (methods run: r²SCAN) used 12 vCPU-minutes.", "Of these, the runs added for the analysis of the Fermi level (methods run: r²SCAN) used 14 vCPU-minutes.", "A calculation may also rest on runs that weren't added for it."]}}